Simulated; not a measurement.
{"formula": "Tl2CS3", "space_group": "C2/c", "property": "infrared spectrum", "method": {"name": "r²SCAN+rVV10, from the harmonic vibrations at Γ and the Born charges, with the response to a field in r²SCAN", "program": "dft", "known_error": "In our tests of r²SCAN on 200 measured infrared and Raman lines of 41 crystals, half of the frequencies were within 1.6% and nine in ten within 7%, soft ones worst, but no intensity was compared with a measurement."}, "notes": ["By symmetry, the optical modes are 8Ag + 10Bg, seen in Raman spectra alone; and 7Au + 8Bu, seen in infrared spectra alone.", "Only a few kinds of bond are examined in naming a mode's motion, so it may also stretch others.", "The lines are at their harmonic, transverse frequencies. Stability away from Γ wasn't calculated. Intensities are areas, averaged over directions and for a mole of the formula as it's written. A relative one has the largest as 100, and is null where symmetry forbids the line. Brackets give the direction of the field that is absorbed. Only the main shares of the kinetic energy are given.", "The values leave out spin–orbit coupling.", "The remaining notes are on the crystal's structure and ground state.", "The gap in r²SCAN+rVV10 is typically 20 to 30% too narrow, by our tests."], "caution": "Some of these results are doubtful; see the notes after them.", "values": {"infrared_active_lines": 15, "strongest_line_cm-1": 887, "its_intensity_km_per_mol": 836, "total_intensity_km_per_mol": 2309, "highest_polar_longitudinal_frequency_cm-1": 919, "lines": [{"frequency_cm-1": 31, "symmetry": "Bg", "relative_intensity": null, "raman_active": true, "kinetic_energy": "Tl 93%"}, {"frequency_cm-1": 32, "symmetry": "Au (∥ b)", "relative_intensity": 0, "raman_active": false, "kinetic_energy": "Tl 97%"}, {"frequency_cm-1": 37, "symmetry": "Bu (⊥ b)", "relative_intensity": 2, "raman_active": false, "kinetic_energy": "Tl 85%"}, {"frequency_cm-1": 38, "symmetry": "Ag", "relative_intensity": null, "raman_active": true, "kinetic_energy": "Tl 100%"}, {"frequency_cm-1": 39, "symmetry": "Bg", "relative_intensity": null, "raman_active": true, "kinetic_energy": "Tl 92%"}, {"frequency_cm-1": 43, "symmetry": "Ag", "relative_intensity": null, "raman_active": true, "kinetic_energy": "Tl 98%"}, {"frequency_cm-1": 46, "symmetry": "Bg", "relative_intensity": null, "raman_active": true, "kinetic_energy": "Tl 93%"}, {"frequency_cm-1": 52, "symmetry": "Ag", "relative_intensity": null, "raman_active": true, "kinetic_energy": "Tl 98%"}, {"frequency_cm-1": 54, "symmetry": "Au (∥ b)", "relative_intensity": 2, "raman_active": false, "kinetic_energy": "Tl 88%"}, {"frequency_cm-1": 77, "symmetry": "Bu (⊥ b)", "relative_intensity": 28, "raman_active": false, "kinetic_energy": "S 67%, Tl 26%", "motion": "shifts CS₃ groups"}, {"frequency_cm-1": 81, "symmetry": "Au (∥ b)", "relative_intensity": 15, "raman_active": false, "kinetic_energy": "S 62%, Tl 32%"}, {"frequency_cm-1": 81, "symmetry": "Bu (⊥ b)", "relative_intensity": 11, "raman_active": false, "kinetic_energy": "S 80%"}, {"frequency_cm-1": 85, "symmetry": "Bg", "relative_intensity": null, "raman_active": true, "kinetic_energy": "S 90%", "motion": "turns CS₃ groups"}, {"frequency_cm-1": 88, "symmetry": "Ag", "relative_intensity": null, "raman_active": true, "kinetic_energy": "S 88%", "motion": "shifts CS₃ groups"}, {"frequency_cm-1": 96, "symmetry": "Bu (⊥ b)", "relative_intensity": 11, "raman_active": false, "kinetic_energy": "S 80%, Tl 16%"}, {"frequency_cm-1": 100, "symmetry": "Au (∥ b)", "relative_intensity": 1, "raman_active": false, "kinetic_energy": "S 94%", "motion": "turns CS₃ groups"}, {"frequency_cm-1": 103, "symmetry": "Bg", "relative_intensity": null, "raman_active": true, "kinetic_energy": "S 92%"}, {"frequency_cm-1": 119, "symmetry": "Bg", "relative_intensity": null, "raman_active": true, "kinetic_energy": "S 83%", "motion": "shifts CS₃ groups"}, {"frequency_cm-1": 137, "symmetry": "Bg", "relative_intensity": null, "raman_active": true, "kinetic_energy": "S 93%", "motion": "turns CS₃ groups"}, {"frequency_cm-1": 137, "symmetry": "Ag", "relative_intensity": null, "raman_active": true, "kinetic_energy": "S 97%", "motion": "turns CS₃ groups"}, {"frequency_cm-1": 147, "symmetry": "Bu (⊥ b)", "relative_intensity": 2, "raman_active": false, "kinetic_energy": "S 99%", "motion": "turns CS₃ groups"}, {"frequency_cm-1": 310, "symmetry": "Ag", "relative_intensity": null, "raman_active": true, "kinetic_energy": "S 95%", "motion": "bends CS₃ groups"}, {"frequency_cm-1": 313, "symmetry": "Au (∥ b)", "relative_intensity": 1, "raman_active": false, "kinetic_energy": "S 95%", "motion": "bends CS₃ groups"}, {"frequency_cm-1": 316, "symmetry": "Bu (⊥ b)", "relative_intensity": 7, "raman_active": false, "kinetic_energy": "S 95%", "motion": "bends CS₃ groups"}, {"frequency_cm-1": 321, "symmetry": "Bg", "relative_intensity": null, "raman_active": true, "kinetic_energy": "S 95%", "motion": "bends CS₃ groups"}, {"frequency_cm-1": 497, "symmetry": "Bu (⊥ b)", "relative_intensity": 8, "raman_active": false, "kinetic_energy": "C 90%", "motion": "bends CS₃ groups"}, {"frequency_cm-1": 501, "symmetry": "Bg", "relative_intensity": null, "raman_active": true, "kinetic_energy": "C 91%", "motion": "bends CS₃ groups"}, {"frequency_cm-1": 510, "symmetry": "Au (∥ b)", "relative_intensity": 0, "raman_active": false, "kinetic_energy": "S 100%", "motion": "stretches C–S symmetrically"}, {"frequency_cm-1": 514, "symmetry": "Ag", "relative_intensity": null, "raman_active": true, "kinetic_energy": "S 100%", "motion": "stretches C–S symmetrically"}, {"frequency_cm-1": 887, "symmetry": "Bu (⊥ b)", "relative_intensity": 100, "raman_active": false, "kinetic_energy": "C 83%, S 17%", "motion": "stretches C–S antisymmetrically"}, {"frequency_cm-1": 889, "symmetry": "Ag", "relative_intensity": null, "raman_active": true, "kinetic_energy": "C 84%, S 16%", "motion": "stretches C–S antisymmetrically"}, {"frequency_cm-1": 900, "symmetry": "Au (∥ b)", "relative_intensity": 89, "raman_active": false, "kinetic_energy": "C 84%, S 16%", "motion": "stretches C–S antisymmetrically"}, {"frequency_cm-1": 916, "symmetry": "Bg", "relative_intensity": null, "raman_active": true, "kinetic_energy": "C 83%, S 17%", "motion": "stretches C–S antisymmetrically"}]}, "structure": {"cell": {"a": 11.363, "b": 6.228, "c": 9.117, "beta": 118.25}, "sites": [["Tl", "8f", 0.1614, 0.3239, 0.1299], ["C", "4e", 0, 0.9544, 0.25], ["S", "4e", 0, 0.6782, 0.25], ["S", "8f", 0.1127, 0.0936, 0.4212]], "relaxed_in": "r²SCAN+rVV10", "starting_structure": "a calculated one from the Materials Project"}, "ground_state": {"method": "r²SCAN+rVV10", "program": "dft", "energy_above_hull_meV_per_atom": 90, "magnetic_order": "none"}, "notes_on_the_results": {"notes": ["The second strongest line, at 900 cm⁻¹, is 89% as strong as the strongest, so a small error could make them change places.", "The Born charges, as means over directions and each element's atoms, are 2.07 for Tl, 1.25 for C and −1.79 for S. A line's dipole needn't follow from the mean Born charges, since their principal values run from 1.38 to 2.49 for Tl, from −1.30 to 2.63 for C and from −2.46 to −0.56 for S.", "The remaining notes are on the crystal's structure and ground state.", "The crystal's relaxation moved far from the starting structure."]}, "run_times": {"this_property": ["r²SCAN+rVV10 finite-difference Γ-point phonons with their ground state (12 atoms, 60 k-points): 67 s on 16 vCPUs (AMD EPYC).", "r²SCAN DFPT permittivity and Born charges with their ground state (12 atoms, 60 k-points, further k-points of its own for the field's response): 20 s on 16 vCPUs (AMD EPYC).", "Together these used 23 vCPU-minutes."]}}